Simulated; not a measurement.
{"formula": "Ti2ON2", "space_group": "P1", "property": "orbital make-up of the electronic states", "method": {"name": "r²SCAN, with Löwdin's projections of the states", "program": "our DFT code", "known_error": "In our tests on 61 crystals, our DFT code and VASP agreed within 0.05 eV on a centre and 1 point on a share nine times in ten, but another choice of orbitals often changes a share by 10 to 60% of itself, and typically moves a centre by 0.1 eV, or by 0.3 for an early metal's d and 0.7 for a metal's p."}, "notes": ["Our DFT code projects the states on free atoms' orbitals, made orthogonal by Löwdin's method, and our own script averages over energy, so counts and shares are approximate.", "A shell's centre is the mean energy of the middle 80% of its filled states, over all its element's atoms, and its marks are the means around their 10% and 90% points. Its count includes its share of the bonds, so a formally empty shell has one too.", "What a shell has below the lowest energy that is counted, as in the 2s bands of N, O and F, is left out, so its count can be short.", "Energies are from the valence-band top, and states are counted down to −12 eV. A shell may have gaps between its marks, so its centre is a mean and needn't be a level. Weight in a distant band can pull a mark far out, and the centre too.", "The shares of the highest filled and the lowest empty state are means over any states that are degenerate with them. Those within 0.3 eV can differ, since a flatter band nearby can outweigh that state.", "The rest of the states lies in shells that aren't named, such as most elements' outer s, or in no orbital, as between the atoms. Most metals' empty p shells aren't projected on, so their neighbours' counts and shares take in part of that weight.", "The remaining notes are on the crystal's structure and ground state.", "The gap in r²SCAN is typically 20 to 30% too narrow, by our tests."], "caution": "The crystal's structure or ground state is in some doubt; see the notes after the results.", "structure": {"cell": {"a": 8.163, "b": 8.16, "c": 8.164, "alpha": 109.48, "beta": 109.38, "gamma": 109.48}, "sites": [["Ti", "1a", 0, 0, 0], ["Ti", "1a", 0.0029, 0.5014, 0.4905], ["Ti", "1a", 0.0458, 0.8, 0.3292], ["Ti", "1a", 0.2162, 0.749, 0.0473], ["Ti", "1a", 0.2501, 0.5346, 0.2807], ["Ti", "1a", 0.2568, 0.0363, 0.7674], ["Ti", "1a", 0.289, 0.3364, 0.5286], ["Ti", "1a", 0.4625, 0.2825, 0.2281], ["Ti", "1a", 0.5016, 0.5753, 0.0639], ["Ti", "1a", 0.5055, 0.0802, 0.5754], ["Ti", "1a", 0.5449, 0.7891, 0.8224], ["Ti", "1a", 0.7057, 0.2402, 0.0259], ["Ti", "1a", 0.7513, 0.5372, 0.7935], ["Ti", "1a", 0.7653, 0.0527, 0.2964], ["Ti", "1a", 0.7907, 0.8293, 0.5219], ["Ti", "1a", 0.9626, 0.2914, 0.7444], ["O", "1a", 0.0227, 0.0837, 0.7922], ["O", "1a", 0.2661, -0.0004, 0.0188], ["O", "1a", 0.4721, 0.8138, 0.0403], ["O", "1a", 0.5289, 0.3085, 0.5094], ["O", "1a", 0.5287, 0.5813, 0.3365], ["O", "1a", 0.7401, 0.7625, 0.7272], ["O", "1a", 0.9803, 0.4957, 0.2324], ["O", "1a", 0.9812, 0.5431, 0.7361], ["N", "1a", 0.0183, 0.7648, 0.5567], ["N", "1a", 0.028, 0.2658, 0.518], ["N", "1a", 0.2068, 0.2648, 0.2406], ["N", "1a", 0.213, 0.4903, 0.0058], ["N", "1a", 0.2429, 0.0795, 0.5471], ["N", "1a", 0.2921, 0.5911, 0.5544], ["N", "1a", 0.3017, 0.8137, 0.3179], ["N", "1a", 0.4776, 0.9911, 0.7707], ["N", "1a", 0.483, 0.3134, 0.0091], ["N", "1a", 0.5215, 0.5344, 0.8228], ["N", "1a", 0.7058, 0.0287, 0.5096], ["N", "1a", 0.7123, 0.2758, 0.2925], ["N", "1a", 0.7642, 0.3199, 0.8344], ["N", "1a", 0.7863, 0.7991, 0.2686], ["N", "1a", 0.7993, 0.045, 0.052], ["N", "1a", 0.9778, 0.7759, 0.0514]], "relaxed_in": "r²SCAN", "starting_structure": "a calculated one from the Materials Project"}, "values": {"filled_shells": {"Ti 3d": {"electrons_per_atom": 2.1, "centre_eV": -3.28, "lower_mark_eV": -5.2, "upper_mark_eV": -1.1}, "O 2p": {"electrons_per_atom": 4.9, "centre_eV": -4.09, "lower_mark_eV": -5.5, "upper_mark_eV": -1.6}, "N 2p": {"electrons_per_atom": 4.1, "centre_eV": -2.53, "lower_mark_eV": -4.7, "upper_mark_eV": -0.7}}, "shares_within_0.3_eV_of_the_valence_band_top_percent": {"N 2p": 71, "Ti 3d": 16, "O 2p": 9, "the rest": 3}, "shares_within_0.3_eV_of_the_conduction_band_bottom_percent": {"Ti 3d": 91, "N 2p": 5, "O 2p": 2, "the rest": 1}, "shares_of_the_highest_filled_state_percent": {"N 2p": 72, "Ti 3d": 14, "O 2p": 12, "the rest": 3}, "shares_of_the_lowest_empty_state_percent": {"Ti 3d": 91, "N 2p": 6, "O 2p": 2, "the rest": 1}}, "ground_state": {"method": "r²SCAN", "program": "our DFT code", "energy_above_hull_meV_per_atom": 66, "magnetic_order": "none"}, "notes_on_the_results": {"notes": ["The remaining notes are on the crystal's structure and ground state.", "Another structure of this formula, one from the Materials Project in space group P1 too but with its atoms arranged differently, lies 7 meV per atom below the crystal."]}, "run_times": {"this_property": ["Our DFT code, r²SCAN single point with density of states (40 atoms, 4×4×4 k-mesh, 9×9×9 k-mesh for the density of states): 16 min on 16 vCPUs (Intel Xeon)."]}}